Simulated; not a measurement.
{"formula": "NbN", "space_group": "Fm-3m", "property": "a structure, formation energy and energy above competing phases from up to four learned potentials", "method": {"name": "a look by learned potentials, starting from the crystal as relaxed in r²SCAN", "program": "UPET 0.3.1; MACE 0.3.16; ASE 3.30", "run_in": "the learned potential PET-MAD", "as_run": ["Learned potentials relaxed the crystal again, with its symmetry kept, so the structure and all values here come from their relaxations and not from DFT's. They give no moments and no gap. This is PET-MAD's structure."], "in_general": "Up to four learned potentials, and not DFT, relax the crystal, its elements and its likeliest competing phases: PET-MAD 1.6 and PET-OMATPES, which learned r²SCAN, and PET-OMat and MACE-MPA-0, which learned PBE. The first that suits it gives the values. None has dispersion or tells magnetic orders apart. For nine in ten dense, nonmagnetic crystals, volume was within 1% of r²SCAN's, and energy above competing phases within 25 meV per atom. ASE relaxes each structure, and our own scripts compare their energies. A gas is taken as a solid, with a fixed correction to r²SCAN's gas in the potentials that learned that functional."}, "notes": ["potential | learned from | space group | volume (Å³ per atom) | formation energy (eV per atom) | height above the lowest mixture (meV per atom) | height above the formula's lowest other listed structure (meV per atom)", "Fixed settings of the potentials' relaxations of a crystal and its competing phases, unless a run says otherwise: BFGS moves the atoms and the cell together, in steps of up to 0.15 Å, until the forces are under 0.003 eV/Å or ten energies in a row lie within 0.04 meV per atom. It stops after 300 steps, or fewer in a cell of over 20 atoms, and has then settled only if its energy moved by under 2 meV per atom in the last fifth of those steps."], "caution": "Some of these results are doubtful; see the notes after them.", "values": {"volume_in_a_learned_potential_at_its_own_relaxed_structure_in_Å³_per_atom": 10.79, "formation_energy_in_a_learned_potential_at_its_own_relaxed_structures_in_eV_per_atom": -1.099, "energy_above_competing_phases_in_a_learned_potential_at_its_own_relaxed_structures_in_meV_per_atom": 238}, "structure": {"cell": {"a": 4.411}, "sites": [["Nb", "4a", 0, 0, 0], ["N", "4b", 0.5, 0.5, 0.5]], "relaxed_in": "r²SCAN", "starting_structure": "a measured one from the Crystallography Open Database"}, "notes_on_the_results": {"notes": ["Learned potentials relaxed the crystal again, with its symmetry kept, so the structure and all values here come from their relaxations and not from DFT's. They give no moments and no gap. This is PET-MAD's structure.", "Relaxed NbN: space group Fm-3m, 2 atoms in the primitive cell, 10.79 Å³ per atom, 8.23 g/cm³", "{\"group\": \"Fm-3m\", \"cell\": {\"a\": 4.42}, \"sites\": [[\"Nb\", \"4a\", 0, 0, 0], [\"N\", \"4b\", 0.5, 0.5, 0.5]]}", "Neighbours: Nb has 6 N at 2.21 Å and 12 Nb at 3.13 Å [NbN₆ octahedron]. N has 6 Nb at 2.21 Å.", "PET-MAD | r²SCAN | Fm-3m | 10.79 | −1.099 | 120 | 238", "PET-OMATPES | r²SCAN | Fm-3m | 11.01 | −0.956 | 144 | 260", "PET-OMat | PBE | Fm-3m | 11.05 | −0.843 | 112 | 245", "MACE-MPA-0 | PBE | Fm-3m | 11.02 | −0.871 | 117 | 179", "Each potential's energies are on its own scale. It relaxed the elements too, and the listed phases that were likeliest to compete: 3 compounds of other formulas and 3 other structures of this formula. In PET-MAD the energy above these competing phases is 238 meV per atom, which is the height above the lowest other listed structure.", "In each potential, the lowest mixture is 79% Nb₅N₆ (from the Materials Project, space group P6_3/mcm) and 21% Nb₂N (from the Materials Project, space group P-31m), by atoms. In PET-MAD, PET-OMATPES and PET-OMat, the formula's lowest other listed structure is NbN (from the Materials Project, space group P-6m2). In MACE-MPA-0, it is NbN (from the Materials Project, space group P6_3/mmc).", "The two that learned PBE differ by over 40 meV per atom in a height, although their atoms are arranged alike, so at least one of them is far off here.", "Relaxing the crystal took 2 steps in PET-MAD, 3 steps in PET-OMATPES (from PET-MAD's result), 3 steps in PET-OMat and 2 steps in MACE-MPA-0."]}, "run_times": {"this_calculation": ["The learned potentials MACE-MPA-0, PET-MAD, PET-OMat and PET-OMATPES, relaxation in each, 10 runs: from 16 s (2 atoms) to 37 s (29 atoms) on 4 vCPUs, summing to 4.3 min."]}}